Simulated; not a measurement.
{"material": "amorphous Al₇₀Mg₂₄Hf₆ oxide", "nominal_atomic_percent": {"Al": 29.05, "Hf": 2.49, "Mg": 9.96, "O": 58.51}, "how_its_cells_were_made": "The learned potential PET-MAD-S 1.6 cooled 6 melts of about 100 atoms (starting temperature 3100 to 3600 K) at 68 to 78 K/ps, with its pressure corrected to DFT's, to 45% of their starting temperature, and then to 300 K in a few ps. VASP, in r²SCAN+rVV10 without spin, then relaxed each glass's atoms and volume at 0 K. Springs kept the hot anions from pairing. So fast a quench leaves more disorder than a real glass has, and the composition may really crystallise or unmix.", "cells": 6, "density": {"method": "The volume that VASP's r²SCAN+rVV10 gave after the learned potential's quench.", "known_error": "It was 4% from the measured density (root mean square) in 45 oxide glasses and dense films.", "g_per_cm3": 3.63}, "thermal_conductivity": {"method": "Calculated by the harmonic theory of Allen and Feldman, in r²SCAN+rVV10 without spin, by our plane-wave PAW DFT code. That relaxed each cell's atoms again at its volume, to 0.003 eV/Å, and found its force constants by perturbation theory, at 500 eV and Γ. They were interpolated to 4×4×4 wavevectors, with the long-ranged forces of the Born charges. A mode's diffusivity sums its couplings to the others by the heat flux, and we gave that sum's delta function a Gaussian's standard deviation of 1.4 meV, which is four spacings of the lower half of the modes. The modes have Bose–Einstein statistics, and the structure is frozen at every temperature. Anharmonicity, the long free paths of sound waves, any electrons' heat and a film's interfaces are left out.", "known_error": "It usually reads low, and it failed its check on films. For about 55 bulk oxide glasses at room temperature, it gave a median 0.8 of the measured value, and 0.65 to 1.1 for eight in ten. About a quarter of those were measured as diffusivities, which we multiplied by our own heat capacities. For 19 oxide and nitride films the median was 0.8 too, but that range was 0.5 to 1.6, and it predicted the changes between one laboratory's films no better than assuming none. In–Zn and In–Ga–Zn oxides read 0.45 to 0.75, and no oxide of Hf or Zr could be checked. Other temperatures are nearly unchecked, and the cold values can be much lower still, as Si₃N₄'s was at 100 K.", "numerical_tests": "In tests on three to fourteen oxide cells each, other k-points, a higher cutoff or HSE06 moved the value at 300 K by under 2%. Twice the atoms moved Al₂O₃'s by 2%, and SiO₂'s by −1 ± 8%. VASP's force constants, with our own sum, agreed within 3% in two cells.", "at_300_k_w_per_m_k": 1.38, "its_standard_error_over_the_cells": 0.03, "by_cell_at_300_k_w_per_m_k": {"1": 1.4, "2": 1.46, "3": 1.38, "4": 1.39, "5": 1.36, "6": 1.26}, "thermal_diffusivity_at_300_k_mm2_per_s": 0.548, "by_temperature_w_per_m_k": {"100 K": 0.53, "150 K": 0.842, "200 K": 1.08, "250 K": 1.25, "300 K": 1.38, "400 K": 1.54, "500 K": 1.63, "600 K": 1.68}}, "minimum_thermal_conductivity": {"method": "Cahill and Pohl's formula, for comparison, with the speeds of sound from Voigt's averages of VASP's r²SCAN+rVV10 elastic constants. For those a learned potential proposed how the ions follow a strain.", "known_error": "For about 75 oxides and nitrides, the value at 300 K was a median 1.0 times the measured one, and 0.7 to 1.6 for eight in ten. Such cells' Young's moduli average about a fifth under the measured ones, so the speeds are probably a tenth low.", "longitudinal_and_transverse_speeds_km_per_s": [7.04, 3.85], "at_300_k_w_per_m_k": 1.3, "at_high_temperature_w_per_m_k": 1.7}, "thermodynamics": {"method": "Our harmonic sums over the same r²SCAN+rVV10 modes of our DFT code, at constant volume.", "known_error": "They weren't checked against measurements. They leave out anharmonicity, expansion, the glass transition and the configurational entropy.", "heat_capacity_j_per_g_k": {"100 K": 0.211, "150 K": 0.365, "200 K": 0.5, "250 K": 0.608, "300 K": 0.693, "400 K": 0.808, "500 K": 0.877, "600 K": 0.92}, "vibrational_entropy_at_300_k_j_per_k_and_mole_of_atoms": 14.3, "zero_point_energy_mev_per_atom": 85.8}, "vibrations": {"method": "Our sums over the same harmonic r²SCAN+rVV10 modes and Allen–Feldman diffusivities of our DFT code, with the cells pooled. A participation ratio is 1 where all atoms share a mode's energy equally.", "known_error": "They weren't checked against measurements. In four cells of various glasses, VASP's wavenumbers agreed within about 5 cm⁻¹ (root mean square). So small a cell describes the lowest band poorly, and overstates a localised mode's participation ratio.", "columns": ["per cent of the modes", "their mean diffusivity in mm²/s", "per cent of the conductivity at 300 K", "their mean participation ratio at Γ", "per cent of the infrared intensity at Γ, by the Born charges of every cell"], "by_wavenumber_per_cm": {"0 to 100": [3.2, 1.028, 9.0, 0.2, 0.7], "100 to 200": [11.6, 0.654, 19.7, 0.41, 2.6], "200 to 300": [15.2, 0.65, 23.9, 0.48, 6.1], "300 to 400": [15.1, 0.611, 20.1, 0.49, 10.8], "400 to 500": [13.1, 0.494, 12.3, 0.46, 14.1], "500 to 600": [11.7, 0.375, 7.0, 0.4, 15.8], "600 to 700": [10.5, 0.275, 3.7, 0.32, 20.4], "700 to 800": [9.1, 0.264, 2.5, 0.28, 15.9], "800 to 900": [7.4, 0.244, 1.5, 0.19, 10.4], "900 to 1000": [3.0, 0.219, 0.4, 0.09, 3.1], "1000 to 1100": [0.1, 0.026, 0.0, 0.02, 0.1]}}, "dielectric_response": {"method": "Perturbation theory in r²SCAN+rVV10 by our DFT code, on a shifted 2×2×2 mesh, with the ions' part from the harmonic modes at Γ. One soft mode can dominate that part in a cell, so these are medians over every cell.", "known_error": "These weren't themselves checked against measurements. In 356 oxide cells both constants were a median 2% above those of a method in VASP, whose static constant erred by about 25% against measured oxides. That one was 1.6 to 1.8 times too high for five of nine films with much La or Zr, and only 0.4 to 0.6 of the four highest measured constants, those of Nb₂O₅, SrTa₂O₆, LaLuO₃ and a bismuth borate.", "electronic_dielectric_constant": 2.88, "static_dielectric_constant": 9.27, "mean_born_charges_e": {"Al": 2.71, "Hf": 4.4, "Mg": 2.03, "O": -1.88}}, "run_times": ["r²SCAN+rVV10 relaxation, perturbation theory with a field and Allen–Feldman sums in our DFT code, 6 runs (99 to 101 atoms): 302 to 397 s each on 16 vCPUs (AMD EPYC)."]}